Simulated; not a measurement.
{"formula": "C17H12FNO", "space_group": "P-1", "property": "relaxed structure and formation energy", "method": {"name": "r²SCAN+rVV10", "program": "dft", "known_error": "On molecular and organic crystals with hydrogen in our tests, none with a Hubbard U, it put 14 formation energies 0.1 eV per atom below their measured enthalpies, and made volumes 5% too small, on average. Its competing phases and elements may have used any of our builds. Put on one zero, their energies agreed within 0.13 meV per atom in nine of ten, but about one magnetic run in fifty ended in another state."}, "notes": ["The hull is built from a list of measured and predicted phases of these elements, in the same method. Most of those were relaxed by a learned potential and then loosely by DFT, which in a few left the potential's cell as it was.", "The formation energy leaves out zero-point energy, which matters with so much hydrogen, and in our tests those of compounds rich in N–H bonds lay 0.06 to 0.19 eV per atom below their measured enthalpies.", "The cohesive energy is relative to free atoms, and not to free molecules.", "An organic compound can lie far above the hull and still keep, since its bonds change only over high barriers.", "The groups are judged by their atoms' distances, and leave out bonds to metals.", "A label such as C1 counts that element's sites, in the structure's order.", "The formation energy is relative to graphite, H₂ molecules, O₂ molecules, N₂ molecules and F₂ molecules.", "Our list of phases has no other structure of this formula, so none was compared.", "In a crystal of molecules, the gap in r²SCAN+rVV10 was typically 35 to 45% narrower than by G₀W₀ in our tests."], "values": {"formation_energy_eV_per_atom": -0.13, "energy_above_hull_meV_per_atom": 211, "cohesive_energy_eV_per_atom": 5.37, "band_gap_eV": 2.86, "gap_is_direct": false, "least_direct_gap_eV": 2.87, "density_g_per_cm3": 1.46, "volume_Å3_per_atom": 9.41, "magnetic_order": "none", "covalent_groups_of_non_metals_per_formula_unit": {"C17H12FNO": 1}, "dimensions_of_bonding": 0, "is_polar": false, "nearest_neighbours_Å": {"H–N": 1.02, "C–H": 1.08, "C–O": 1.23, "C–F": 1.36, "C–C": 1.37}, "neighbours": {"C1, C4, C6, C7, C9, C10, C11, C12, C13, C14 and C15": "1 H at 1.08 to 1.09 Å and 2 C at 1.37 to 1.42 Å (C–C–C 118 to 121°)", "C2, C3 and C8": "3 C at 1.38 to 1.49 Å", "C5": "1 O at 1.23 Å, 1 N at 1.36 Å and 1 C at 1.49 Å", "C16": "2 C at 1.40 Å and 1 N at 1.41 Å", "C17": "1 F at 1.36 Å and 2 C at 1.38 Å", "H1, H2, H3, H4, H5, H6, H7, H8, H9, H10 and H12": "1 C at 1.08 to 1.09 Å", "H11": "1 N at 1.02 Å, facing 1 O at 1.91 Å (N–H···O 153°)", "O": "1 C at 1.23 Å", "N": "1 H at 1.02 Å and 2 C at 1.36 and 1.41 Å (C–N–C 125°)", "F": "1 C at 1.36 Å"}, "lowest_mixture_of_other_formulas": [{"formula": "C", "share_of_atoms": 0.484}, {"formula": "CH4", "space_group": "I-43m", "share_of_atoms": 0.234, "formation_energy_eV_per_atom": -0.258, "structure_is_from": "the Materials Project"}, {"formula": "NH4F", "space_group": "P-43m", "share_of_atoms": 0.188, "formation_energy_eV_per_atom": -0.962, "structure_is_from": "our own calculations"}, {"formula": "H2O", "space_group": "R-3", "share_of_atoms": 0.094, "formation_energy_eV_per_atom": -1.067, "structure_is_from": "the Materials Project"}], "energy_above_that_mixture_meV_per_atom": 211}, "structure": {"cell": {"a": 5.072, "b": 10.165, "c": 12.456, "alpha": 72.63, "beta": 80.79, "gamma": 81.94}, "sites": [["C", "2i", 0.0512, 0.1421, 0.1379], ["C", "2i", 0.0523, 0.0598, 0.7003], ["C", "2i", 0.0834, 0.9789, 0.8141], ["C", "2i", 0.1114, 0.9862, 0.3605], ["C", "2i", 0.1569, 0.2714, 0.5372], ["C", "2i", 0.2101, 0.1829, 0.1992], ["C", "2i", 0.1907, 0.5039, 0.3181], ["C", "2i", 0.1943, 0.1801, 0.6531], ["C", "2i", 0.2177, 0.5829, 0.2055], ["C", "2i", 0.2389, 0.1041, 0.3114], ["C", "2i", 0.2494, 0.0209, 0.8764], ["C", "2i", 0.3412, 0.536, 0.8256], ["C", "2i", 0.3591, 0.2152, 0.7162], ["C", "2i", 0.3687, 0.6144, 0.713], ["C", "2i", 0.3848, 0.1362, 0.8285], ["C", "2i", 0.3981, 0.4051, 0.3595], ["C", "2i", 0.4507, 0.5613, 0.1361], ["H", "2i", 0.0256, 0.2021, 0.0515], ["H", "2i", 0.0093, 0.5184, 0.3734], ["H", "2i", 0.0596, 0.661, 0.1724], ["H", "2i", 0.1366, 0.9268, 0.4466], ["H", "2i", 0.1622, 0.5512, 0.8826], ["H", "2i", 0.2081, 0.6911, 0.6808], ["H", "2i", 0.2691, 0.959, 0.9629], ["H", "2i", 0.314, 0.2751, 0.162], ["H", "2i", 0.3655, 0.1365, 0.3592], ["H", "2i", 0.4666, 0.3067, 0.6802], ["H", "2i", 0.4374, 0.7103, 0.4961], ["H", "2i", 0.5129, 0.1671, 0.8765], ["O", "2i", 0.0642, 0.7006, 0.4979], ["N", "2i", 0.3831, 0.3225, 0.4731], ["F", "2i", 0.4763, 0.6396, 0.0265]], "relaxed_in": "r²SCAN+rVV10", "before_relaxation": {"source": "a measured one from the Crystallography Open Database", "space_group": "P-1", "cell": {"a": 5.069, "b": 10.561, "c": 12.721, "alpha": 71.23, "beta": 80.91, "gamma": 82.59}, "sites": [["C", "2i", 0.0392, 0.1394, 0.136], ["C", "2i", 0.0612, 0.0579, 0.7025], ["C", "2i", 0.0934, 0.9803, 0.8147], ["C", "2i", 0.0995, 0.9889, 0.3567], ["C", "2i", 0.1605, 0.2666, 0.5388], ["C", "2i", 0.1949, 0.1805, 0.195], ["C", "2i", 0.1947, 0.4999, 0.3234], ["C", "2i", 0.1986, 0.178, 0.6542], ["C", "2i", 0.2164, 0.5793, 0.2125], ["C", "2i", 0.2234, 0.1045, 0.3065], ["C", "2i", 0.2565, 0.0231, 0.8751], ["C", "2i", 0.3562, 0.5386, 0.8236], ["C", "2i", 0.359, 0.2141, 0.7155], ["C", "2i", 0.3793, 0.618, 0.7126], ["C", "2i", 0.3868, 0.137, 0.8267], ["C", "2i", 0.3968, 0.4006, 0.3613], ["C", "2i", 0.4401, 0.5581, 0.1418], ["H", "2i", 0.0191, 0.1915, 0.061], ["H", "2i", 0.0417, 0.5133, 0.3735], ["H", "2i", 0.0791, 0.6472, 0.1858], ["H", "2i", 0.1211, 0.9392, 0.4321], ["H", "2i", 0.2034, 0.5507, 0.8743], ["H", "2i", 0.241, 0.6857, 0.6869], ["H", "2i", 0.2755, 0.9719, 0.9504], ["H", "2i", 0.2838, 0.2603, 0.1609], ["H", "2i", 0.3305, 0.1341, 0.3474], ["H", "2i", 0.4527, 0.2925, 0.6822], ["H", "2i", 0.4645, 0.704, 0.4958], ["H", "2i", 0.4964, 0.1643, 0.8683], ["O", "2i", 0.0608, 0.7072, 0.4953], ["N", "2i", 0.3849, 0.3169, 0.4739], ["F", "2i", 0.4608, 0.6372, 0.033]]}}, "measured": ["Measured at 150 K: a = 5.069 Å, b = 10.561 Å, c = 12.721 Å, α = 71.23°, β = 80.91° and γ = 82.59° (Chem.Commun., 2012; COD 7108662). The relaxed volume is 5.1% smaller. In the measured cell, the relaxed fractional coordinates put every atom but H within 0.11 Å of its measured place, and every H within 0.26 Å. A measured place of H is often rough, above all where it was found with X-rays, which hardly see H and put it too near the atom that it is bonded to."], "notes_on_the_results": {"notes": ["DFT reaches this structure both by itself and after a learned potential has taken the relaxation's first steps. No distortion of lower symmetry was looked for, except any that an order of spins or orbitals brings, so the crystal may be unstable against one.", "Its volume ends 5% smaller than in the measured structure from which it began. The calculation leaves out thermal and zero-point expansion.", "The strongest bonds, judged by their lengths, form separate C₁₇H₁₂ONF groups, and the shortest contact between those is H–O at 1.91 Å. Between atoms other than H it is O–N at 2.85 Å.", "The NH₄F in the mixture lies 11 meV per atom below a measured form, which is in space group P6_3mc (COD 2107259).", "No moments survive from a start with parallel spins.", "The band gap is indirect, from the zone-boundary point k = (0.5, 0.5, 0.5) to a point near k = (0.43, 0.39, 0.7). At their nearest, the two edges' k-points lie 0.18 Å⁻¹ apart. The least direct gap lies at the zone-boundary point k = (0.5, 0, 0.5). Here k is in the reciprocal axes of the conventional cell."]}, "run_times": {"relaxation_and_ground_state": ["The learned potential PET-MAD, first guess at the structure, which DFT may not use (64 atoms): 46 s on 4 vCPUs (AMD EPYC).", "r²SCAN+rVV10 single point, 2 runs (64 atoms, 16 k-points, spin-polarised): 12 to 15 s each on 16 vCPUs (AMD EPYC).", "r²SCAN+rVV10 relaxation, 5 runs (64 atoms): from 13 s (16 k-points, 2 steps) to 29 s (16 k-points, 14 steps) on 16 vCPUs (AMD EPYC), summing to 1.8 min.", "r²SCAN+rVV10 single point with band energies, 3 runs (64 atoms, 16 k-points): from 18 s (bands at 45 k-points) to 28 s (bands at 63 k-points) on 16 vCPUs (AMD EPYC), summing to 72 s.", "Together these used 58 vCPU-minutes."]}}